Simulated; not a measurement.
{"formula": "LaF3", "space_group": "P6_3cm", "property": "effective masses", "method": {"name": "r²SCAN without spin–orbit coupling or phonons, as the bare bands' conductivity masses, averaged over each edge's carriers at 300 K", "program": "The DFT code and BoltzTraP2 26.3.1"}, "notes": ["A carrier's mass is the harmonic mean over directions.", "The distance to the next band is the least at one k-point, among the states within 0.1 eV of the edge.", "Values are capped at 50 mₑ. A heavier mass is only rough, and the interpolation's noise can make it far too light.", "The remaining notes are on the crystal's structure and ground state.", "The gap of a halide in r²SCAN is typically 25 to 35% too narrow, by our tests."], "caution": "Some of these results are doubtful; see the notes after them.", "structure": {"cell": {"a": 7.179, "c": 7.348}, "sites": [["La", "6c", 0.3267, 0, 0], ["F", "2a", 0, 0, 0.0716], ["F", "4b", "1/3", "2/3", 0.4537], ["F", "6c", 0.2802, 0, 0.3312], ["F", "6c", 0.3755, 0, 0.6686]], "relaxed_in": "r²SCAN", "starting_structure": "a calculated one from the Materials Project"}, "values": {"electron_mass_mₑ": "over 50", "electron_masses_by_direction_mₑ": {"in the ab plane": 50, "along c": "over 50"}, "electron_density_of_states_mass_mₑ": 46, "effective_density_of_conduction_states_at_300_K_per_cm3": 7.9e+21, "conduction_bottom_at": "Γ", "distance_to_the_next_conduction_band_eV": 0.0, "hole_mass_mₑ": 2.5, "hole_masses_by_direction_mₑ": {"in the ab plane": 9.3, "along c": 1.0}, "hole_density_of_states_mass_mₑ": 3.5, "effective_density_of_valence_states_at_300_K_per_cm3": 1.6e+20, "valence_top_at": "Γ", "distance_to_the_next_valence_band_eV": 0.02}, "ground_state": {"method": "r²SCAN", "program": "dft", "energy_above_hull_meV_per_atom": 0, "magnetic_order": "none"}, "notes_on_the_results": {"notes": ["Electrons, whose edge lies at Γ: 49.6 mₑ in the ab plane and 100 along c, with a harmonic mean of 60. Their density-of-states mass, with all bands and valleys, is 46.4 mₑ. Two bands meet at the edge."], "on_the_method": {"known_error": "We have no test on bands as narrow as its electrons', whose masses depend strongly on the functional, and whose real carriers often hop as small polarons, while in our tests the holes' masses of nine semiconductors were 13% off HSE06's."}}, "run_times": {"this_property": ["r²SCAN single point with band energies, 5 runs (24 atoms, 48 k-points): from 11 s (bands at 28 k-points) to 62 s (bands at 320 k-points) on 16 vCPUs (AMD EPYC), summing to 2.9 min.", "BoltzTraP2, band interpolation and Boltzmann transport (24 atoms, 39 bands, 151 irreducible k-points): 12 s on 4 vCPUs (AMD EPYC).", "Together these used 46 vCPU-minutes."]}}